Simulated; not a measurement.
{"formula": "PdTiTeO6", "space_group": "P-31c", "property": "band gap", "method": {"name": "HSE06, without phonons or spin–orbit coupling", "program": "dft", "known_error": "In our one test on a magnet of a 4d or 5d metal HSE06's gap was about 2 eV wider than the measured one, and in 44 magnetic insulators of 3d metals it missed by 0.7 eV on average."}, "notes": ["HSE06's band edges were sought on its k-mesh, at points where the ground state's bands lie at or near their edges, and where its own levels pointed to a narrower gap. So a place that symmetry doesn't fix is usually taken from those bands, and is only rough.", "Excitations within a partly filled d shell can absorb light far below this gap.", "Spin–orbit coupling, which is left out, may change this gap.", "Coordinates of k are in the reciprocal axes of the conventional cell.", "The remaining notes are on the crystal's structure and ground state.", "A non-collinear magnetic order, of which none was calculated, may be lower.", "r²SCAN can choose the wrong magnetic order, or give one to a crystal that really has none."], "structure": {"cell": {"a": 5.151, "c": 9.204}, "sites": [["Pd", "2b", 0, 0, 0], ["Ti", "2c", "1/3", "2/3", 0.25], ["Te", "2d", "2/3", "1/3", 0.25], ["O", "12i", 0.0053, 0.3672, 0.6363]], "relaxed_in": "r²SCAN", "starting_structure": "a calculated one from the Alexandria database"}, "values": {"band_gap_eV": 3.1, "gap_type": "indirect", "valence_top_at": "L", "conduction_bottom_at": "near k = (0.29, −0.11, 0.37)", "least_direct_gap_eV": 3.15, "least_direct_gap_at": "L", "band_gap_with_spin_orbit_eV": null}, "ground_state": {"method": "r²SCAN", "program": "dft", "energy_above_hull_meV_per_atom": 58, "band_gap_eV": 1.66, "band_gap_with_spin_orbit_eV": 1.64, "magnetic_order": "antiferromagnetic"}, "notes_on_the_results": {"notes": ["HSE06 with spin–orbit coupling isn't set up here for magnets. The change that the coupling makes in r²SCAN would leave a gap of 3.07 eV, but what it does to this partly filled shell there needn't hold in HSE06."]}, "run_times": {"this_property": ["HSE06 single point with band energies (18 atoms, 48 k-points, bands at 3 k-points, spin-polarised): 59 s on 16 vCPUs (AMD EPYC)."]}}